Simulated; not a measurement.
{"formula": "MgO", "crystal": "MgO", "space_group": "Fm-3m", "property": "how much a point defect lowers the lattice thermal conductivity", "of": {"defect": "Cr on Mg's site", "site": "4a (0, 0, 0)", "charge": 1, "unpaired_electrons": 3, "guest's_distance_from_that_site_in_r²SCAN_Å": 0.0, "masses_amu": {"Cr": 52.0, "Mg": 24.3}, "1e20_per_cm3_as_percent_of_the_atoms": 0.092}, "series": ["Defects on Mg's site in MgO, at a charge of +1, as scatterers of heat", "Cr on Mg's site in MgO, at each charge, as a scatterer of heat", "Cr on Mg's site in different crystals, at a charge of +1, as a scatterer of heat"], "method": {"programs": "VASP 6.6.1 for the forces, phono3py 4.13 for three-phonon scattering and the Boltzmann equation, FourPhonon 1.3 for four-phonon scattering, and our own scripts for the sum over the three lowest branches, isotope scattering (by Tamura's formula), relaxations, force constants and T-matrix", "steps": ["The defect's spin and starting structure were taken from a separate search of ours in VASP, among several structures. By that search's energies in r²SCAN, set against HSE06's band edges, this is its stable charge for Fermi levels from 0.98 to 4.84 eV above the valence-band top, in a gap of 6.54 eV.", "It was relaxed in r²SCAN in supercells of 64 and 216 sites, and from r²SCAN's structure in HSE06 and in PBEsol in 64, each at that method's own lattice constants, in a uniform background charge, with its spin held. Since one k-point can distort a defect in the small supercell, r²SCAN relaxed it there with 4 symmetric ones, and the force that one alone then leaves was taken out of the other two methods' relaxations. Its distances and stretching constants are given for the large supercell in r²SCAN, and for the small one in the other two. ", "In each of those, force constants were calculated for the guest and its first neighbours, and for any far-moved or spin-bearing atoms and their neighbours, by moves of ±0.02 Å, with symmetry used for equivalent atoms. In r²SCAN's small supercell that was done for the nearest 19 atoms, out to about the second neighbours, and every method takes the outer ones' part from there. HSE06 and PBEsol take the change from the small supercell to the large one from r²SCAN. Further out, to about 8 Å, the change in the force constants comes from the defect's strain and the pure crystal's third-order constants.", "Each phonon's rate of scattering is the T-matrix's, which holds to all orders for one defect in an endless crystal (after Mingo and others, 2010). It's averaged over the defect's orientations, multiplied by the concentration, and added to the phonon's other rates. A rate that is given for a frequency is a weighted mean over the phonons within about 12% of it, each scaled to it as the fourth power (or within about 20% and as the square, for the pure crystal's). So near a sharp resonance it can be far from the rate at that very frequency. Mass and bonds interfere, so their separate parts don't add up to the whole. A resonance here is a frequency at which one scattering channel's phase shift rises through an odd multiple of π/2, where that channel scatters as strongly as it can. It may be sharp or very broad, and is counted only if the shift goes on by at least 0.1π before it falls back. The shifts are found with the crystal's spectrum smoothed over about 0.2% of its highest frequency, so a resonance that needs a sharper feature of that spectrum, such as a flat band's edge, isn't counted. In 200 tests on coarser grids of frequencies and wavevectors, 96% gave the same result within 3%. In the others the lowest resonance moved by up to 60%, or was found on only one grid.", "The pure crystal was relaxed in each method, at 0 K and with no thermal expansion. HSE06's was relaxed in r²SCAN with the hybrid's change in the forces and stress added, as found in a supercell of 64 atoms.", "Its harmonic force constants come from moving each atom by ±0.02 Å, in r²SCAN in a supercell of 216 atoms. HSE06's and PBEsol's are those, plus the method's own difference from r²SCAN in 64 atoms. Each supercell has one k-point, away from Γ, and a cutoff of 420 eV. The dipoles' long-range part has VASP's Born charges in PBEsol, and the electronic permittivity in r²SCAN from our DFT code. It's multiplied by 1.01 in HSE06 and 0.92 in PBEsol, as fitted to their distant force constants.", "Its third- and fourth-order constants were fitted to the forces in small, randomly shaken supercells, in r²SCAN and in PBEsol. HSE06 has no fit of its own. It takes r²SCAN's, with the third order multiplied by 0.98, the ratio of the two methods' cubic forces in one shaken supercell.", "The conductivity is the lattice's alone, with three-phonon, four-phonon and natural isotope scattering, and is a mean over directions unless one is named. Relaxation times were summed over a mesh of 29,791 wavevectors, except in the three lowest branches, which our own script summed over 6,000 distinct ones that crowd towards Γ. There the three- and four-phonon rates are interpolated, with the three-phonon ones near Γ calculated on meshes two and four times as fine. For longer waves than were calculated, both are taken to fall as the square of the frequency. What the full solution of the Boltzmann equation adds to the relaxation times' result was taken from a mesh of 9,261 wavevectors, and the tunnelling between branches was added."], "known_error": "This method missed our pass mark against measurements at 300 K. For 11 impurities that give few free carriers, r²SCAN's added thermal resistivity is typically off by a factor of 1.6, either way, where the mark was 1.5. The worst three are off by 2.5 to 3, and the conductivity itself typically by 22%. Of 21 pairs of their samples that differ clearly, 15 are in the right order. A twelfth impurity gave no result. No oxide is in that check. It's much worse for dopants that give free carriers. For five in Si, 3C-SiC and GaN, the measured added resistivity is typically four times r²SCAN's, and can be far more, probably because the carriers' own scattering is left out. So these values aren't those of a crystal with that many free carriers. The change in the force constants is cut off beyond the nearest atoms, in every method alike. Against r²SCAN's own forces for a frozen sound wave, on ten dopants, that put the bonds' part of the scattering off by about 10% in the middle of the acoustic band, and by a typical factor of 1.5 (2.7 at worst) at the lowest frequencies tested, either way. Against published calculations of 12 defects, r²SCAN's added resistivity is within 40% for nine. For three shallow dopants it's about two to four times smaller than theirs, which we haven't explained."}, "results": {"r²SCAN": {"mean_conductivity_at_300_K_without_free_carriers_W_per_m_K": {"pure": 50.4, "1e17 per cm³": 50.4, "1e18 per cm³": 50.3, "1e19 per cm³": 49.8, "1e20 per cm³": 45.5, "1e21 per cm³": 29.4}, "defects_per_cm3_that_lower_it_by": {"a tenth": 1e+20, "half": "over 1e21"}, "with_1e20_defects_per_cm3": {"fall_at_300_K_percent": 9.7, "added_thermal_resistivity_at_300_K_m_K_per_kW": 2.1, "conductivity_at_300_K_with_part_of_the_scattering_W_per_m_K": {"the change of mass alone": 44.2, "the change of the bonds alone": 47.2}, "other_conductivities_W_per_m_K": {"at 200 K": {"pure": 81.8, "with_defects": 70.1}, "at 400 K": {"pure": 36.0, "with_defects": 33.5}, "at 600 K": {"pure": 22.3, "with_defects": 21.4}, "with boundaries that limit free paths to 20 nm, at 300 K": {"pure": 19.7, "with_defects": 18.4}, "with boundaries that limit free paths to 100 nm, at 300 K": {"pure": 32.9, "with_defects": 29.7}, "with boundaries that limit free paths to 1000 nm, at 300 K": {"pure": 44.2, "with_defects": 39.6}}, "below_which_half_of_the_heat_is_carried_by_relaxation_times_at_300_K": {"frequency_THz": {"pure": 6.9}, "free_path_nm": {"pure": 33}}, "mean_scattering_rates_of_phonons_at_300_K_per_ns": {"2 THz": {"by_the_defects": 0.1, "by_their_mass_alone": 0.13, "by_their_bonds_alone": 0.012, "in_the_pure_crystal": 55}, "3 THz": {"by_the_defects": 0.49, "by_their_mass_alone": 0.88, "by_their_bonds_alone": 0.061, "in_the_pure_crystal": 140}, "4 THz": {"by_the_defects": 1.7, "by_their_mass_alone": 4.2, "by_their_bonds_alone": 0.22, "in_the_pure_crystal": 300}, "6 THz": {"by_the_defects": 19, "by_their_mass_alone": 87, "by_their_bonds_alone": 2.6, "in_the_pure_crystal": 330}, "8 THz": {"by_the_defects": 53, "by_their_mass_alone": 46, "by_their_bonds_alone": 22, "in_the_pure_crystal": 370}, "12 THz": {"by_the_defects": 73, "by_their_mass_alone": 16, "by_their_bonds_alone": 76, "in_the_pure_crystal": 540}}}, "lowest_resonance": "none up to 14 THz, below which over 90% of the pure crystal's heat is carried", "the_guest's_neighbours": [{"to": "6 O", "distance_Å": 2.03, "stretching_constant_eV_per_Å2": 4.1}], "Mg's_neighbours_in_the_pure_crystal": [{"to": "6 O", "distance_Å": 2.1, "stretching_constant_eV_per_Å2": 1.4}], "principal_stiffnesses_against_moving_that_atom_alone_eV_per_Å2": {"Cr": [22.7, 22.7, 22.7], "Mg in the pure crystal": [12.3, 12.3, 12.3]}}, "HSE06": {"mean_conductivity_at_300_K_without_free_carriers_W_per_m_K": {"pure": 51.2, "1e17 per cm³": 51.2, "1e18 per cm³": 51.2, "1e19 per cm³": 50.6, "1e20 per cm³": 46.3, "1e21 per cm³": 30.1}, "defects_per_cm3_that_lower_it_by": {"a tenth": 1e+20, "half": "over 1e21"}, "with_1e20_defects_per_cm3": {"fall_at_300_K_percent": 9.7, "added_thermal_resistivity_at_300_K_m_K_per_kW": 2.1, "conductivity_at_300_K_with_part_of_the_scattering_W_per_m_K": {"the change of mass alone": 45.1, "the change of the bonds alone": 47.7}, "other_conductivities_W_per_m_K": {"at 200 K": {"pure": 83.3, "with_defects": 71.5}, "at 400 K": {"pure": 36.7, "with_defects": 34.1}, "at 600 K": {"pure": 22.6, "with_defects": 21.7}, "with boundaries that limit free paths to 20 nm, at 300 K": {"pure": 19.8, "with_defects": 18.5}, "with boundaries that limit free paths to 100 nm, at 300 K": {"pure": 33.2, "with_defects": 30.0}, "with boundaries that limit free paths to 1000 nm, at 300 K": {"pure": 44.8, "with_defects": 40.1}}, "below_which_half_of_the_heat_is_carried_by_relaxation_times_at_300_K": {"frequency_THz": {"pure": 6.8}, "free_path_nm": {"pure": 34}}, "mean_scattering_rates_of_phonons_at_300_K_per_ns": {"2 THz": {"by_the_defects": 0.11, "by_their_mass_alone": 0.14, "by_their_bonds_alone": 0.013, "in_the_pure_crystal": 53}, "3 THz": {"by_the_defects": 0.51, "by_their_mass_alone": 0.9, "by_their_bonds_alone": 0.068, "in_the_pure_crystal": 130}, "4 THz": {"by_the_defects": 1.8, "by_their_mass_alone": 4.4, "by_their_bonds_alone": 0.25, "in_the_pure_crystal": 290}, "6 THz": {"by_the_defects": 20, "by_their_mass_alone": 89, "by_their_bonds_alone": 3.4, "in_the_pure_crystal": 330}, "8 THz": {"by_the_defects": 55, "by_their_mass_alone": 44, "by_their_bonds_alone": 28, "in_the_pure_crystal": 370}, "12 THz": {"by_the_defects": 74, "by_their_mass_alone": 16, "by_their_bonds_alone": 78, "in_the_pure_crystal": 540}}}, "lowest_resonance": "none up to 14 THz, below which over 90% of the pure crystal's heat is carried", "the_guest's_neighbours": [{"to": "6 O", "distance_Å": 2.02, "stretching_constant_eV_per_Å2": 3.8}], "Mg's_neighbours_in_the_pure_crystal": [{"to": "6 O", "distance_Å": 2.1, "stretching_constant_eV_per_Å2": 1.3}], "principal_stiffnesses_against_moving_that_atom_alone_eV_per_Å2": {"Cr": [23.4, 23.4, 23.4], "Mg in the pure crystal": [12.3, 12.3, 12.3]}}, "PBEsol": {"mean_conductivity_at_300_K_without_free_carriers_W_per_m_K": {"pure": 50.5, "1e17 per cm³": 50.5, "1e18 per cm³": 50.5, "1e19 per cm³": 49.9, "1e20 per cm³": 45.0, "1e21 per cm³": 28.1}, "defects_per_cm3_that_lower_it_by": {"a tenth": 8.9e+19, "half": "over 1e21"}, "with_1e20_defects_per_cm3": {"fall_at_300_K_percent": 11, "added_thermal_resistivity_at_300_K_m_K_per_kW": 2.4, "conductivity_at_300_K_with_part_of_the_scattering_W_per_m_K": {"the change of mass alone": 44.3, "the change of the bonds alone": 46.7}, "other_conductivities_W_per_m_K": {"at 200 K": {"pure": 81.1, "with_defects": 68.2}, "at 400 K": {"pure": 36.2, "with_defects": 33.3}, "at 600 K": {"pure": 22.3, "with_defects": 21.2}, "with boundaries that limit free paths to 20 nm, at 300 K": {"pure": 20.0, "with_defects": 18.5}, "with boundaries that limit free paths to 100 nm, at 300 K": {"pure": 33.5, "with_defects": 29.9}, "with boundaries that limit free paths to 1000 nm, at 300 K": {"pure": 44.8, "with_defects": 39.5}}, "below_which_half_of_the_heat_is_carried_by_relaxation_times_at_300_K": {"frequency_THz": {"pure": 6.9}, "free_path_nm": {"pure": 30}}, "mean_scattering_rates_of_phonons_at_300_K_per_ns": {"2 THz": {"by_the_defects": 0.12, "by_their_mass_alone": 0.15, "by_their_bonds_alone": 0.01, "in_the_pure_crystal": 55}, "3 THz": {"by_the_defects": 0.59, "by_their_mass_alone": 0.99, "by_their_bonds_alone": 0.056, "in_the_pure_crystal": 150}, "4 THz": {"by_the_defects": 2.3, "by_their_mass_alone": 4.9, "by_their_bonds_alone": 0.23, "in_the_pure_crystal": 290}, "6 THz": {"by_the_defects": 27, "by_their_mass_alone": 95, "by_their_bonds_alone": 3.7, "in_the_pure_crystal": 310}, "8 THz": {"by_the_defects": 55, "by_their_mass_alone": 37, "by_their_bonds_alone": 31, "in_the_pure_crystal": 350}, "12 THz": {"by_the_defects": 78, "by_their_mass_alone": 16, "by_their_bonds_alone": 81, "in_the_pure_crystal": 550}}}, "lowest_resonance": "none up to 14 THz, below which over 90% of the pure crystal's heat is carried", "the_guest's_neighbours": [{"to": "6 O", "distance_Å": 2.03, "stretching_constant_eV_per_Å2": 3.8}], "Mg's_neighbours_in_the_pure_crystal": [{"to": "6 O", "distance_Å": 2.1, "stretching_constant_eV_per_Å2": 1.3}], "principal_stiffnesses_against_moving_that_atom_alone_eV_per_Å2": {"Cr": [21.6, 21.6, 21.6], "Mg in the pure crystal": [11.8, 11.8, 11.8]}}}, "agreement": "At 300 K, 1e20 of these defects per cm³ lower the mean conductivity by 9.7% in r²SCAN, 9.7% in HSE06 and 11% in PBEsol. So the methods agree closely on the added resistivity, whose largest value is 1.17 times the smallest. Beside that of the Mg that it replaces, the guest's mean stiffness is 84% higher in r²SCAN, 91% higher in HSE06 and 83% higher in PBEsol. In every method the change of mass alone scatters more than that of the bonds. None of them has a resonance in the range that was searched.", "structure": {"host": {"cell_in_Å": {"r²SCAN": {"a": 4.193}, "HSE06": {"a": 4.197}, "PBEsol": {"a": 4.208}}, "sites_in_r²SCAN": [["Mg", "4a", 0.0, 0.0, 0.0], ["O", "4b", 0.5, 0.5, 0.5]], "starting_structure": "a measured one from the Crystallography Open Database"}, "the_guest's_place_in_r²SCAN_as_fractions_of_the_cell": [0.0, 0.0, 0.0], "nearby_atoms_in_r²SCAN_in_Å_from_the_guest_with_x_along_a_and_y_in_the_plane_of_a_and_b": [["Cr", 0.0, 0.0, 0.0], ["O", 0.0, 0.0, 2.03], ["O", 0.0, 2.03, 0.0], ["O", -2.03, 0.0, 0.0], ["O", 2.03, 0.0, 0.0], ["O", 0.0, -2.03, 0.0], ["O", 0.0, 0.0, -2.03], ["Mg", 2.11, 2.11, 0.0], ["Mg", -2.11, -2.11, 0.0], ["Mg", -2.11, 0.0, -2.11], ["Mg", 0.0, 2.11, -2.11], ["Mg", 2.11, 0.0, 2.11], ["Mg", 0.0, -2.11, 2.11], ["Mg", 2.11, -2.11, 0.0], ["Mg", 0.0, -2.11, -2.11], ["Mg", 2.11, 0.0, -2.11], ["Mg", -2.11, 2.11, 0.0], ["Mg", -2.11, 0.0, 2.11], ["Mg", 0.0, 2.11, 2.11]]}, "notes": {"on all the methods": ["These values are for this defect alone, spread at random, with no clusters or precipitates. The higher concentrations may be far more than the crystal can dissolve.", "A charged defect comes with free carriers or with other defects that balance its charge, and their own scattering is left out, as is any heat that carriers conduct. For a shallow dopant, the free carriers can scatter more than the dopant does.", "The charge's pull on the ions is included only within the supercell. In 16 tests in r²SCAN, carrying it on to 11 Å by Coulomb's law typically raised the added resistivity by about 10% (from −4 to +21%), so it's probably a little low here, unless other charges screen that pull. The rates at the lowest frequencies typically rose by half, and at most nearly threefold, while some others fell. In 56 more tests it moved the lowest resonance by over 10% in about a tenth, and at most by a factor of two.", "Scattering by the defect's spin, or by its hopping between equivalent distortions, is left out.", "Spin–orbit coupling is left out.", "In r²SCAN, the added resistivity at 1e20 per cm³ changes by 0.73% without the finest mesh of wavevectors, by relaxation times, and by 2.7% if the second neighbours' own force constants come from the strain alone.", "The pure crystal's own force constants and scattering rates were calculated once beforehand, in 138 core-hours, which the runs below leave out.", "VASP prints its BRMIX warning once in a charged cell's first, rough run, since that starts from neutral atoms' density. That one is harmless."]}, "run_times": ["r²SCAN relaxation in VASP, 3 runs (64 to 216 atoms): 603 to 1,947 s each on 32 vCPUs (AMD EPYC, Intel Xeon).", "r²SCAN relaxation in VASP (64 atoms): 143 s on 16 vCPUs (Intel Xeon).", "r²SCAN force constants in VASP (64 atoms): 974 s on 16 vCPUs (Intel Xeon).", "the change in the force constants, and the supercell's stability, 4 runs: 2 s each on 4 vCPUs (AMD EPYC, Intel Xeon).", "r²SCAN force constants in VASP, 2 runs (216 atoms): 1,984 to 2,748 s each on 32 vCPUs (AMD EPYC, Intel Xeon).", "the T-matrix, and the Boltzmann equation in phono3py, 3 runs: 253 to 317 s each on 16 vCPUs (AMD EPYC, Intel Xeon).", "the scattering's phase shifts, for any resonances, 3 runs: 76 s each on 16 vCPUs (AMD EPYC, Intel Xeon).", "HSE06 relaxation in VASP (64 atoms): 610 s on 16 vCPUs (AMD EPYC).", "HSE06 single point, with the orbitals' phases, in VASP (64 atoms): 154 s on 16 vCPUs (Intel Xeon).", "HSE06 force constants in VASP (64 atoms): 1,403 s on 16 vCPUs (Intel Xeon).", "PBEsol relaxation in VASP (64 atoms): 144 s on 16 vCPUs (AMD EPYC).", "PBEsol force constants in VASP (64 atoms): 389 s on 16 vCPUs (AMD EPYC)."]}